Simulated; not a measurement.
{"series": "Ions by the loss of X from B(NMe2)2X, in the gas", "what_changes": "the ligand X", "about": "These values are gathered from the members' own records, and the series may have further members that aren't given here. A pair of members is compared in the methods that have both. The methods disagree on it if two put it in opposite orders, each by more than any stated margin, and it's otherwise too close to tell if one is within that margin. Signs are counted likewise. A percentage is null where the mean size is within the margin. Agreement between methods doesn't show that they're right.", "quantities": [{"quantity": "the threshold at 0 K of dissociative attachment, with the electron on what is lost, in eV", "methods_and_checks": ["A threshold is the least energy that an electron has to bring for the parts at rest, with no barrier or resonance calculated, and a negative one means that the step gives out energy. Single points in PySCF, in a triple-zeta basis with diffuse functions (quadruple zeta for CCSD(T)), on ωB97X-D3(BJ) structures, with a shared spin–orbit shift and, unless the value is vertical, zero-point energy. A member may never have been made. Each ion has the lowest form that any start reached. Other isomers weren't searched for, and may lie lower. Thresholds of attachment aren't checked against measurements."], "members": [{"member": "e⁻ + BH(NMe2)2 → B(NMe2)2 + H⁻ (X = H)", "ωB97M-V": 3.8, "PBE0-D3(BJ)": 3.73, "r²SCAN-D4": 3.59, "B2GP-PLYP-D3(BJ)": 3.92, "CCSD(T)": 3.78}, {"member": "e⁻ + BMe(NMe2)2 → B(NMe2)2 + CH3⁻ (X = Me)", "ωB97M-V": 4.32, "PBE0-D3(BJ)": 4.2, "r²SCAN-D4": 4.04, "B2GP-PLYP-D3(BJ)": 4.22, "CCSD(T)": 4.21}, {"member": "e⁻ + BCl(NMe2)2 → B(NMe2)2 + Cl⁻ (X = Cl)", "ωB97M-V": 1.74, "PBE0-D3(BJ)": 1.61, "r²SCAN-D4": 1.5, "B2GP-PLYP-D3(BJ)": 1.65, "CCSD(T)": 1.68}], "agreement": {"margin": 0.05, "all methods": {"on_each_member's_sign": {"agree": 3, "disagree": 0}, "on_each_pair's_order": {"agree": 3, "disagree": 0}}, "PBE0-D3(BJ) against ωB97M-V": {"on_each_member's_sign": {"agree": 3, "disagree": 0}, "on_each_pair's_order": {"agree": 3, "disagree": 0}, "mean_difference": -0.107, "mean_absolute_difference_as_percent_of_the_mean_size": 3.2, "mean_absolute_difference_in_changes_between_members_as_percent_of_their_mean_size": 2.3}, "r²SCAN-D4 against ωB97M-V": {"on_each_member's_sign": {"agree": 3, "disagree": 0}, "on_each_pair's_order": {"agree": 3, "disagree": 0}, "mean_difference": -0.243, "mean_absolute_difference_as_percent_of_the_mean_size": 7.4, "mean_absolute_difference_in_changes_between_members_as_percent_of_their_mean_size": 2.7}, "B2GP-PLYP-D3(BJ) against ωB97M-V": {"on_each_member's_sign": {"agree": 3, "disagree": 0}, "on_each_pair's_order": {"agree": 3, "disagree": 0}, "mean_difference": -0.0233, "mean_absolute_difference_as_percent_of_the_mean_size": 3.1, "mean_absolute_difference_in_changes_between_members_as_percent_of_their_mean_size": 8.5}, "CCSD(T) against ωB97M-V": {"on_each_member's_sign": {"agree": 3, "disagree": 0}, "on_each_pair's_order": {"agree": 3, "disagree": 0}, "mean_difference": -0.0633, "mean_absolute_difference_as_percent_of_the_mean_size": 1.9, "mean_absolute_difference_in_changes_between_members_as_percent_of_their_mean_size": 3.5}}}, {"quantity": "the threshold at 0 K of dissociative ionisation, in eV", "methods_and_checks": ["A threshold is the least energy that an electron has to bring for the parts at rest, with no barrier or resonance calculated, and a negative one means that the step gives out energy. Single points in PySCF, in a triple-zeta basis with diffuse functions (quadruple zeta for CCSD(T)), on ωB97X-D3(BJ) structures, with a shared spin–orbit shift and, unless the value is vertical, zero-point energy. A member may never have been made. Each ion has the lowest form that any start reached. Other isomers weren't searched for, and may lie lower. The check that follows covers only the members that are marked as within it. On 16 measured thresholds of dissociative ionisation (of halomethanes, three hydrides and three carbonyls), ωB97M-V is off by a mean of 0.25 eV (2.1%), which passes the limit of 3% that was set beforehand, as do its trends."], "members": [{"member": "e⁻ + BH(NMe2)2 → B(NMe2)2⁺ + H + 2 e⁻ (X = H)", "ωB97M-V": 9.38, "PBE0-D3(BJ)": 9.32, "r²SCAN-D4": 9.36, "B2GP-PLYP-D3(BJ)": 9.28, "CCSD(T)": 9.44}, {"member": "e⁻ + BMe(NMe2)2 → B(NMe2)2⁺ + CH3 + 2 e⁻ (X = Me)", "ωB97M-V": 9.18, "PBE0-D3(BJ)": 9.15, "r²SCAN-D4": 9.0, "B2GP-PLYP-D3(BJ)": 9.02, "CCSD(T)": 9.2}, {"member": "e⁻ + BCl(NMe2)2 → B(NMe2)2⁺ + Cl + 2 e⁻ (X = Cl)", "ωB97M-V": 10.13, "PBE0-D3(BJ)": 10.15, "r²SCAN-D4": 10.17, "B2GP-PLYP-D3(BJ)": 10.0, "CCSD(T)": 10.14}], "agreement": {"margin": 0.05, "all methods": {"on_each_member's_sign": {"agree": 3, "disagree": 0}, "on_each_pair's_order": {"agree": 3, "disagree": 0}}, "PBE0-D3(BJ) against ωB97M-V": {"on_each_member's_sign": {"agree": 3, "disagree": 0}, "on_each_pair's_order": {"agree": 3, "disagree": 0}, "mean_difference": -0.0233, "mean_absolute_difference_as_percent_of_the_mean_size": 0.4, "mean_absolute_difference_in_changes_between_members_as_percent_of_their_mean_size": 8.4}, "r²SCAN-D4 against ωB97M-V": {"on_each_member's_sign": {"agree": 3, "disagree": 0}, "on_each_pair's_order": {"agree": 3, "disagree": 0}, "mean_difference": -0.0533, "mean_absolute_difference_as_percent_of_the_mean_size": 0.8, "mean_absolute_difference_in_changes_between_members_as_percent_of_their_mean_size": 23.2}, "B2GP-PLYP-D3(BJ) against ωB97M-V": {"on_each_member's_sign": {"agree": 3, "disagree": 0}, "on_each_pair's_order": {"agree": 3, "disagree": 0}, "mean_difference": -0.13, "mean_absolute_difference_as_percent_of_the_mean_size": 1.4, "mean_absolute_difference_in_changes_between_members_as_percent_of_their_mean_size": 6.3}, "CCSD(T) against ωB97M-V": {"on_each_member's_sign": {"agree": 3, "disagree": 0}, "on_each_pair's_order": {"agree": 3, "disagree": 0}, "mean_difference": 0.03, "mean_absolute_difference_as_percent_of_the_mean_size": 0.3, "mean_absolute_difference_in_changes_between_members_as_percent_of_their_mean_size": 5.3}}}, {"quantity": "the threshold at 0 K of dissociative attachment, with the electron on what remains, in eV", "methods_and_checks": ["A threshold is the least energy that an electron has to bring for the parts at rest, with no barrier or resonance calculated, and a negative one means that the step gives out energy. Single points in PySCF, in a triple-zeta basis with diffuse functions (quadruple zeta for CCSD(T)), on ωB97X-D3(BJ) structures, with a shared spin–orbit shift and, unless the value is vertical, zero-point energy. A member may never have been made. Each ion has the lowest form that any start reached. Other isomers weren't searched for, and may lie lower. Thresholds of attachment aren't checked against measurements."], "members": [{"member": "e⁻ + BH(NMe2)2 → B(NMe2)2⁻ + H (X = H)", "ωB97M-V": 4.58, "PBE0-D3(BJ)": 4.54, "r²SCAN-D4": 4.5, "B2GP-PLYP-D3(BJ)": 4.6, "CCSD(T)": 4.5}, {"member": "e⁻ + BMe(NMe2)2 → B(NMe2)2⁻ + CH3 (X = Me)", "ωB97M-V": 4.38, "PBE0-D3(BJ)": 4.36, "r²SCAN-D4": 4.14, "B2GP-PLYP-D3(BJ)": 4.34, "CCSD(T)": 4.26}, {"member": "e⁻ + BCl(NMe2)2 → B(NMe2)2⁻ + Cl (X = Cl)", "ωB97M-V": 5.33, "PBE0-D3(BJ)": 5.36, "r²SCAN-D4": 5.3, "B2GP-PLYP-D3(BJ)": 5.33, "CCSD(T)": 5.2}], "agreement": {"margin": 0.05, "all methods": {"on_each_member's_sign": {"agree": 3, "disagree": 0}, "on_each_pair's_order": {"agree": 3, "disagree": 0}}, "PBE0-D3(BJ) against ωB97M-V": {"on_each_member's_sign": {"agree": 3, "disagree": 0}, "on_each_pair's_order": {"agree": 3, "disagree": 0}, "mean_difference": -0.01, "mean_absolute_difference_as_percent_of_the_mean_size": 0.6, "mean_absolute_difference_in_changes_between_members_as_percent_of_their_mean_size": 7.4}, "r²SCAN-D4 against ωB97M-V": {"on_each_member's_sign": {"agree": 3, "disagree": 0}, "on_each_pair's_order": {"agree": 3, "disagree": 0}, "mean_difference": -0.117, "mean_absolute_difference_as_percent_of_the_mean_size": 2.4, "mean_absolute_difference_in_changes_between_members_as_percent_of_their_mean_size": 22.1}, "B2GP-PLYP-D3(BJ) against ωB97M-V": {"on_each_member's_sign": {"agree": 3, "disagree": 0}, "on_each_pair's_order": {"agree": 3, "disagree": 0}, "mean_difference": -0.00667, "mean_absolute_difference_as_percent_of_the_mean_size": 0.4, "mean_absolute_difference_in_changes_between_members_as_percent_of_their_mean_size": 6.3}, "CCSD(T) against ωB97M-V": {"on_each_member's_sign": {"agree": 3, "disagree": 0}, "on_each_pair's_order": {"agree": 3, "disagree": 0}, "mean_difference": -0.11, "mean_absolute_difference_as_percent_of_the_mean_size": 2.3, "mean_absolute_difference_in_changes_between_members_as_percent_of_their_mean_size": 5.3}}}]}